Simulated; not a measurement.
{"property": "binding energies and charge levels of a defect pair", "host": "silicon", "formula": "Si", "space_group": "Fd-3m", "defect": "Se on a site of Si next to Se on a site of Si", "symbol": "Se_Si–Se_Si", "method": "The defects' values and the gaps are calculated by DFT, and not measured. The main ones are the hybrid HSE06's, with r²SCAN's beside them where those were obtained. The program is the DFT code, a plane-wave PAW code, at 420 eV, with one mean-value k-point in each supercell. In every functional the cell is held at r²SCAN's lattice, and the host's sites and the distances between them are r²SCAN's. At each charge r²SCAN relaxed many starts in the small cell (sites, bonds made or broken, spins and random moves), and the best of those in the main cell. HSE06 then relaxed the best few at the charges that might be stable, with further starts where a carrier might settle on one atom. In the main cell the lowest states' energies add r²SCAN's change from that k-point to a 2×2×2 mesh. Charged cells have Kumagai and Oba's correction (Phys. Rev. B 89, 195205), by our own code, with the static permittivity. Band edges are the perfect crystal's in the same functional, a hybrid's from a coarse mesh plus r²SCAN's change to a fine one, and they aren't shifted to the measured gap. As a check of the size, r²SCAN's lowest structures were relaxed again in the large cell. There is no spin–orbit coupling, dispersion term or vibrational energy. Each run's spin is collinear and fixed. Open shells with no net spin were tried only on dangling bonds in a covalent crystal, or where some moments had turned over by themselves. Holes on separate anions were mostly tried only with parallel spins, so their net spin is undecided.", "known_error": "Against 60 measured levels of pairs, most of them in Si and none a deep one in an oxide, this method's HSE06 missed by 0.09 eV on average and by at most 0.42, so close levels or spins may be in the wrong order, and 14 of the 60 came out metastable or at or beyond a band's edge. Against 18 measured binding energies HSE06 missed by 0.21 eV on average and by at most 0.74, nearly always binding too strongly. Other functionals' values weren't checked against measurements. Levels in wide-gap oxides and nitrides are probably less sure, since they move with the share of exact exchange. The large cell moved about 95% of r²SCAN's levels and bindings by 0.09 eV or less, though it tends to move a layered host's further. Searching 61 defects again, with three times the random moves, found a lower state in HSE06 for 5 of them, by 0.2 to 0.5 eV, and at 7 of 183 stable charges.", "definitions": "The two parts are nearest neighbours of their kinds of site, and an interstitial lies beside its partner or on an atom beside it. A binding energy is the separate parts' energy less the pair's, so it's positive where they attract. At a fixed charge the parts share it in the cheapest way that their counted states allow, which may leave a hole (h⁺) or an electron (e⁻) to the crystal. At a given Fermi level each has its own stable charge, and electrons come and go at that level. A neutral defect is the lowest of its neutral state and its charged ones with their carriers given to the crystal, at the band's edge or self-trapped. Each charge has the lowest sites, shape and spin that were found for it, so a level may join states on unlike sites. Levels are thermodynamic. Stable charges, structures and unlabelled values are HSE06's. A level at or just beyond an edge is of a localised state, and may lie inside the real gap, above all where HSE06's is too narrow. Another functional's values are for the same charges, from its own valence band, and may lie outside its own gap. They're left out where no such state was obtained in it, or its lowest isn't counted. A state isn't counted if a carrier has over 30% of its weight spread on the far half of the atoms, so shallow, hydrogen-like levels are missing, and such a donor or acceptor shows as charged across the gap. Nor is one in which the host breaks down at an extreme charge, by joining its anions with more holes than the parts bring or by further atoms leaving their sites, though most that have a milder charge's shape do count, as do most pairs with v_O at +2. Such states weren't searched in full. A state's energy is its cell's less the perfect cell's, with its electrons exchanged at the valence band's top and no reservoir for its atoms. Its nearest atoms are in Å from its middle. An atom's moment is the spin in its share of the cell, which can be a neighbour's dangling bond's. A small v is a vacancy.", "notes_with_values_in_HSE06_unless_they_name_another_method": [], "band_gap_eV": {"HSE06": 1.14, "r2SCAN": 0.77}, "binding_energies": {"at_fixed_charge": [{"reaction": "Se_Si(+1) + Se_Si(+1) → Se_Si–Se_Si(+2)", "binding_eV": {"HSE06": 1.67, "r2SCAN": 1.47, "r2SCAN_in_the_large_cell": 1.49}}, {"reaction": "Se_Si(0) + Se_Si(+1) → Se_Si–Se_Si(+1)", "binding_eV": {"HSE06": 1.81, "r2SCAN": 1.64, "r2SCAN_in_the_large_cell": 1.64}}, {"reaction": "Se_Si(0) + Se_Si(0) → Se_Si–Se_Si(0)", "binding_eV": {"HSE06": 1.71, "r2SCAN": 1.56, "r2SCAN_in_the_large_cell": 1.56}}], "by_fermi_level_in_HSE06": [{"fermi_level": "the valence band's top", "reaction": "Se_Si(+2) + Se_Si(+2) + 2 e⁻ → Se_Si–Se_Si(+2)", "binding_eV": {"HSE06": 0.6}}, {"fermi_level": "mid-gap", "reaction": "Se_Si(+1) + Se_Si(+1) → Se_Si–Se_Si(+2)", "binding_eV": {"HSE06": 1.67}}, {"fermi_level": "the conduction band's bottom", "reaction": "Se_Si(0) + Se_Si(0) → Se_Si–Se_Si(0)", "binding_eV": {"HSE06": 1.71}}], "between_neutral_defects_in_HSE06": {"binding_eV": {"HSE06": 1.71}, "with_their_carriers_in_the_crystal": []}}, "stable_charges_in_HSE06": [2, 1, 0], "charge_transition_levels": [{"transition": "(+2/+1)", "above_valence_band_eV": {"HSE06": 0.76, "r2SCAN": 0.41, "r2SCAN_in_the_large_cell": 0.43}, "below_conduction_band_in_HSE06_eV": 0.38}, {"transition": "(+1/0)", "above_valence_band_eV": {"HSE06": 1.0, "r2SCAN": 0.66, "r2SCAN_in_the_large_cell": 0.65}, "below_conduction_band_in_HSE06_eV": 0.14}], "parts_alone": {"Se_Si": {"stable_charges_in_HSE06": [2, 1, 0], "charge_transition_levels": [{"transition": "(+2/+1)", "above_valence_band_eV": {"HSE06": 0.54, "r2SCAN": 0.22, "r2SCAN_in_the_large_cell": 0.22}, "below_conduction_band_in_HSE06_eV": 0.61}, {"transition": "(+1/0)", "above_valence_band_eV": {"HSE06": 0.9, "r2SCAN": 0.58, "r2SCAN_in_the_large_cell": 0.57}, "below_conduction_band_in_HSE06_eV": 0.24}]}}, "states": [{"method": "HSE06, with r²SCAN's change to the finer mesh in its energy", "charge": 2, "stable_for_fermi_levels_eV": [0.0, 0.76], "net_spin_μB": 0, "structure": "One Se lies 0.38 Å from a 4-fold site of Si, with 3 Si at 2.39 Å. One Se lies 0.38 Å from a 4-fold site of Si, with 3 Si at 2.39 Å. Those two atoms are 3.13 Å apart.", "energy_eV": {"HSE06": -9668.551}, "of_which_Kumagai_Oba_correction_eV": 0.507, "nearest_atoms": ["Se -0.90 0.91 0.90", "Se 0.90 -0.91 -0.90", "Si 2.17 -2.18 0.67", "Si 0.67 2.18 2.17", "Si -2.17 2.18 -0.67", "Si -0.67 -2.18 -2.17", "Si -2.17 -0.68 2.17", "Si 2.17 0.68 -2.17"]}, {"method": "HSE06, with r²SCAN's change to the finer mesh in its energy", "charge": 1, "stable_for_fermi_levels_eV": [0.76, 1.0], "net_spin_μB": 1, "structure": "One Se lies 0.39 Å from a 4-fold site of Si, with 3 Si at 2.40 Å. One Se lies 0.39 Å from a 4-fold site of Si, with 3 Si at 2.40 Å. Those two atoms are 3.14 Å apart. No atom near it has a moment of 0.1 μB.", "energy_eV": {"HSE06": -9667.79}, "of_which_Kumagai_Oba_correction_eV": 0.161, "nearest_atoms": ["Se -0.91 0.91 0.91", "Se 0.91 -0.91 -0.91", "Si -2.17 -0.69 2.17", "Si 2.17 0.69 -2.17", "Si -2.18 2.16 -0.70", "Si 2.18 -2.16 0.70", "Si 0.70 2.16 2.18", "Si -0.70 -2.16 -2.18"]}, {"method": "HSE06, with r²SCAN's change to the finer mesh in its energy", "charge": 0, "stable_for_fermi_levels_eV": [1.0, 1.14], "net_spin_μB": 0, "structure": "One Se lies 0.40 Å from a 4-fold site of Si, with 3 Si at 2.40 to 2.41 Å. One Se lies 0.40 Å from a 4-fold site of Si, with 3 Si at 2.40 to 2.41 Å. Those two atoms are 3.15 Å apart.", "energy_eV": {"HSE06": -9666.788}, "of_which_Kumagai_Oba_correction_eV": 0, "nearest_atoms": ["Se -0.91 0.91 0.91", "Se 0.91 -0.91 -0.91", "Si -2.16 -0.71 2.16", "Si 2.16 0.70 -2.16", "Si 2.18 -2.15 0.72", "Si -2.18 2.15 -0.73", "Si -0.72 -2.15 -2.18", "Si 0.73 2.15 2.18"]}], "search": {"charges_tried": [-2, -1, 0, 1, 2, 3, 4, 5, 6], "r2SCAN_relaxations_in_the_small_cell": 439, "r2SCAN_relaxations_in_the_main_cell": 15, "HSE06_relaxations": 4}, "host_crystal": {"lattice": "relaxed in r²SCAN", "primitive_cell_Å": ["0.0000 2.7221 -2.7221", "-2.7221 -2.7221 0.0000", "0.0000 2.7221 2.7221"], "atoms_Å": ["Si -2.0415 0.6805 -2.0416", "Si -0.6805 2.0416 2.0416"], "static_permittivity_in_r2SCAN_xx_yy_zz": [11.7, 11.7, 11.7], "supercells": {"small": {"atoms": 64, "nearest_image_Å": 10.9}, "main": {"atoms": 216, "nearest_image_Å": 16.3, "matrix": [[-3, -6, -3], [-3, 0, 3], [-3, 0, -3]], "k_point": [0.23, -0.23, -0.25]}, "large": {"atoms": 512, "nearest_image_Å": 21.8}}}, "run_times": ["search of many r²SCAN relaxations, four at a time, in the small cell, 11 runs (64 atoms): 440 to 1,331 s each on 16 vCPUs (AMD EPYC).", "r²SCAN relaxation, in the main cell, 16 runs: 70 to 472 s each on 8 vCPUs (AMD EPYC).", "HSE06 band edges, in the primitive cell (2 atoms): 7 s on 32 vCPUs (AMD EPYC).", "r²SCAN band edges, in the primitive cell, 2 runs (2 atoms): 6 to 14 s each on 32 vCPUs (AMD EPYC).", "HSE06 relaxation, in the main cell, 5 runs: 7 to 16 s each on one H100.", "r²SCAN single point, in the main cell on 2×2×2 k-points, 7 runs: 87 to 269 s each on 16 vCPUs (AMD EPYC).", "r²SCAN single point, in the main cell, 3 runs: 67 to 145 s each on 8 vCPUs (AMD EPYC).", "r²SCAN relaxation, in the large cell: 113 s on 32 vCPUs (AMD EPYC).", "r²SCAN relaxation, in the large cell, 3 runs: 9 to 15 s each on one H100."]}